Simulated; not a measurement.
{"formula": "WCrPt6", "space_group": "P4/mmm", "property": "magnetic ground state among collinear orders", "method": {"name": "r²SCAN", "program": "dft", "known_error": "On metals of V to Ni other than oxides and halides in our tests, it told rightly whether a magnet has a net moment or is an antiferromagnet in 82 of 96, made strong magnets' net moments 14% too large on average, and gave moments to 13 of 22 that have no magnetic order. Its competing phases and elements may have used any of our builds. Put on one zero, their energies agreed within 0.13 meV per atom in nine of ten, but about one magnetic run in fifty ended in another state."}, "notes": ["The moments are spins alone, and a site's is that within a sphere whose radius is about 0.4 of its atom's shortest bond.", "A label such as Pt3 counts that element's sites, in the structure's order.", "The values with spin–orbit coupling rest on a further run, with no atom moved and the spins started along c. All the others leave it out.", "The polarisation is averaged over about 0.1 eV.", "Moments that are too large can reverse the polarisation's sign, as they do in iron.", "r²SCAN puts the magnetic metals Cr, Fe and Co too low in energy beside many of their compounds, so one that has been made can seem unstable, most of all where that element is among its competing phases.", "In our tests r²SCAN made most magnetic metals' net moments too large, a few by over half. A weak moment can be several times too large, and even a large one may not be real."], "caution": "Some of these results are doubtful; see the notes after them.", "structure": {"cell": {"a": 3.929, "c": 7.852}, "sites": [["W", "1a", 0, 0, 0], ["Cr", "1b", 0, 0, 0.5], ["Pt", "1c", 0.5, 0.5, 0], ["Pt", "1d", 0.5, 0.5, 0.5], ["Pt", "4i", 0, 0.5, 0.2439]], "relaxed_in": "r²SCAN", "starting_structure": "a calculated one from the Alexandria database"}, "values": {"magnetic_order": "ferromagnetic", "kind_of_order_is_decided_in_this_method": true, "net_moment_μB_per_formula_unit": 4.38, "magnetisation_T": 0.42, "site_moments_μB": {"W": 0.4, "Cr": 3.49, "Pt3": 0.05}, "spin_polarisation_at_fermi_level_percent": 54, "with_spin_orbit": {"sizes_of_spin_moments_μB": {"W": 0.32, "Cr": 3.47}, "net_spin_moment_μB_per_formula_unit": 4.22}, "without_it_on_the_same_k_points": {"sizes_of_spin_moments_μB": {"W": 0.42, "Cr": 3.48}, "net_spin_moment_μB_per_formula_unit": 4.38}, "list_of_orders": [{"order": "parallel spins", "energy_meV_per_magnetic_atom": 0}, {"order": "spins opposed in none of the Cr–Cr pairs at 3.93 Å and all at 7.85 Å", "energy_meV_per_magnetic_atom": 0.9}, {"order": "spins opposed in all of the Cr–Cr pairs at 3.93 Å and all at 7.85 Å", "energy_meV_per_magnetic_atom": 35}, {"order": "spins opposed in all of the Cr–Cr pairs at 3.93 Å and half at 7.85 Å", "energy_meV_per_magnetic_atom": 36}]}, "ground_state": {"method": "r²SCAN", "program": "dft", "energy_above_hull_meV_per_atom": 34}, "notes_on_the_results": {"notes": ["By their coarse meshes of k-points, the list's energies can be several meV off.", "This is the lowest state found from eight collinear starts. The list's distances and energies, per Cr, are from rougher runs with fewer k-points, on the structure relaxed from parallel spins. With the two compared states relaxed and with the full k-points, the best other state lies 4.1 meV per Cr higher. The list leaves out further states, from +39 up."]}}